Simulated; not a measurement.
{"formula": "LaAg", "space_group": "Pm-3m", "property": "the thermal expansion, the Grüneisen parameter, and the volume and bulk modulus when warm", "method": {"name": "quasi-harmonic phonons, starting from the crystal as relaxed in r²SCAN", "program": "The DFT code; the learned potential PET-MAD; the learned potential PET-OMat", "settings": {"functional": "PBEsol", "axes": false}, "run_in": "PBEsol", "in_general": "Phonons at a few wavevectors are calculated with the crystal pulled and pushed, after relaxing it in the chosen functional. Grüneisen's relation gives the expansion, at the volume of 0 K. Further anharmonicity and magnetic disorder are left out. For 50 simple crystals at 300 K, PBEsol and r²SCAN were typically 5–10% off measurement, and one time in ten a quarter off (Adachi, 2009; Corruccini and Gniewek, 1961; others). The DFT code gives the forces and stresses. Our own scripts take the compliance and the phonons by finite differences, and sum over the modes. Learned potentials, on structures that they relaxed, usually guide the choice of wavevectors and swelling."}, "structure": {"cell": {"a": 3.816}, "sites": [["La", "1a", 0, 0, 0], ["Ag", "1b", 0.5, 0.5, 0.5]], "relaxed_in": "r²SCAN", "starting_structure": "a calculated one from the Materials Project"}, "values": {"mean_linear_thermal_expansion_at_300_K_by_PBEsol_in_10⁻⁶/K": null, "mean_linear_thermal_expansion_from_300_to_1000_K_by_PBEsol_in_10⁻⁶/K": null, "mean_Grüneisen_parameter_at_300_K_by_PBEsol": null, "thermal_pressure_coefficient_at_300_K_by_PBEsol_in_MPa/K": null, "Reuss_bulk_modulus_at_300_K_by_PBEsol_in_GPa": null, "heat_capacity_at_constant_pressure_at_300_K_by_PBEsol_in_J/(K·mol_of_atoms)": null, "volume_at_300_K_with_vibrations_by_PBEsol_in_Å³_per_atom": null, "mean_linear_thermal_expansion_at_300_K_in_the_full_quasi-harmonic_approximation_by_PBEsol_in_10⁻⁶/K": null, "share_of_the_positive_part_of_the_expansion_at_300_K_that_modes_with_a_negative_Grüneisen_parameter_cancel_by_PBEsol_in_%": null}, "notes_on_the_results": {"notes": ["Thermal expansion, quasi-harmonic to first order, in the DFT code with PBEsol, after relaxing the crystal again in that method, to 26.42 Å³ per atom. The expansion isn't settled, since near the volume that zero-point motion gives the crystal there is an imaginary mode of 24i cm⁻¹ at M, which has 71% of its kinetic energy on Ag. The energy's curvature along it is −0.244 eV/Å², which here the atoms' finite shifts or the k-points could feign, so whether the crystal is unstable isn't known. Also, in the learned potential PET-MAD, which relaxes the structure in place of DFT, the crystal has an imaginary mode of 17i cm⁻¹ at rest or under a slight strain, and in DFT a frozen phonon at q = (1/2, 1/2, 0) that moves Ag the furthest lowers its energy by only 3.3 meV per atom with nothing relaxed. With little or no gap, the k-points can feign a fall of several meV per atom, and this tool trusts one only from 10, so whether the crystal is unstable isn't known. Here q is in the reciprocal axes of the conventional cell."]}, "run_times": {"this_calculation": ["PBEsol single point, 52 runs: from 1 s (2 atoms, 256 k-points) to 68 s (12 atoms, 108 k-points) on 4 vCPUs, summing to 23 min.", "PBEsol relaxation, 2 runs (2 atoms): 6 s (13×13×13 k-mesh, 5 steps) and 8 s (4,000 k-points, 2 steps) on 4 vCPUs.", "The learned potential PET-MAD, relaxation, and quasi-harmonic phonons in supercells (2-atom unit cell): 32 s on 4 vCPUs (Intel Xeon).", "The learned potential PET-OMat, relaxation, and quasi-harmonic phonons in supercells (2-atom unit cell): 22 s on 4 vCPUs (Intel Xeon).", "The learned potential PET-MAD, search for soft phonons and shears in small supercells, with nothing relaxed (2-atom unit cell, 13 irreducible q-points): 25 s on 4 vCPUs (Intel Xeon).", "The learned potential PET-OMat, search for soft phonons and shears in small supercells, with nothing relaxed (2-atom unit cell, 13 irreducible q-points): 21 s on 4 vCPUs (Intel Xeon).", "Together these used 98 vCPU-minutes."]}}